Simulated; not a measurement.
{"formula": "SiO2", "space_group": "C2/m", "property": "relaxed structure and formation energy", "method": {"name": "r²SCAN", "program": "dft", "known_error": "On oxides and halides in our tests, it missed measured formation enthalpies by 0.07 eV per atom and volumes by 1% on average. Its competing phases and elements may have used any of our builds. Put on one zero, their energies agreed within 0.13 meV per atom in nine of ten, but about one magnetic run in fifty ended in another state."}, "notes": ["A learned potential took the relaxation's first steps, and DFT finished it. No distortion of lower symmetry was looked for, except any that an order of spins or orbitals brings, so the crystal may be unstable against one.", "The hull is built from a list of measured and predicted phases of these elements, in the same method. Most of those were relaxed by a learned potential and then loosely by DFT, which in a few left the potential's cell as it was.", "A label such as Si1 counts that element's sites, in the structure's order.", "The formation energy is relative to diamond Si and O₂ molecules.", "The gap in r²SCAN is typically 20 to 30% too narrow, by our tests."], "structure": {"cell": {"a": 14.087, "b": 13.651, "c": 7.443, "beta": 102.4}, "sites": [["Si", "8j", 0.0998, 0.1134, 0.4487], ["Si", "8j", 0.1112, 0.2239, 0.0824], ["Si", "8j", 0.2288, 0.1124, 0.8429], ["O", "4g", 0, 0.2534, 0], ["O", "4h", 0, 0.1506, 0.5], ["O", "4i", 0.0883, 0, 0.3844], ["O", "4i", 0.2583, 0, 0.8904], ["O", "8j", 0.1236, 0.1793, 0.2859], ["O", "8j", 0.1448, 0.1437, 0.9493], ["O", "8j", 0.1763, 0.3211, 0.0906], ["O", "8j", 0.1886, 0.125, 0.6243]], "relaxed_in": "r²SCAN", "before_relaxation": {"source": "a calculated one from the Materials Project", "space_group": "C2/m", "cell": {"a": 14.074, "b": 13.655, "c": 7.463, "beta": 102.38}, "sites": [["Si", "8j", 0.1009, 0.1138, 0.4517], ["Si", "8j", 0.1117, 0.2216, 0.0841], ["Si", "8j", 0.2311, 0.1125, 0.8445], ["O", "4g", 0, 0.2478, 0], ["O", "4h", 0, 0.1499, 0.5], ["O", "4i", 0.0913, 0, 0.3904], ["O", "4i", 0.2619, 0, 0.887], ["O", "8j", 0.1246, 0.1789, 0.2884], ["O", "8j", 0.1483, 0.1413, 0.9551], ["O", "8j", 0.1743, 0.3205, 0.0898], ["O", "8j", 0.1889, 0.1273, 0.6277]]}}, "values": {"formation_energy_eV_per_atom": -3.005, "energy_above_hull_meV_per_atom": 17, "cohesive_energy_eV_per_atom": 6.45, "band_gap_eV": 6.53, "gap_is_direct": false, "least_direct_gap_eV": 6.59, "density_g_per_cm3": 1.71, "volume_Å3_per_atom": 19.41, "magnetic_order": "none", "dimensions_of_bonding": 3, "is_polar": false, "nearest_neighbours_Å": {"Si–O": 1.6}, "neighbours": {"Si1, Si2 and Si3": "4 O at 1.60 to 1.62 Å [SiO₄ tetrahedron]", "O1, O2, O3, O4, O5, O6, O7 and O8": "2 Si at 1.60 to 1.62 Å (143 to 158° apart)"}, "shortest_distances_of_other_pairs_Å": {"Si–Si": 3.07}, "lowest_mixture_of_other_formulas": [{"formula": "Si6O13", "space_group": "C2/m", "share_of_atoms": 0.745, "formation_energy_eV_per_atom": -2.693, "structure_is_from": "the Materials Project"}, {"formula": "Si5O8", "space_group": "P1", "share_of_atoms": 0.255, "formation_energy_eV_per_atom": -2.453, "structure_is_from": "the Materials Project"}], "energy_above_that_mixture_meV_per_atom": -373}, "measured": ["Measured on SiO2 (phase not stated): band gap 9.0 eV (indirect).", "Measured on SiO2 (phase not stated): band gap 9.0 eV (300 K).", "Measured on SiO2 (amorphous, fused silica): band gap 9.0 eV (298 K).", "Measured on SiO2 (phase not stated): cohesive energy 1857 kJ/mol (atomisation enthalpy).", "Measured on SiO2 (cristobalite): cohesive energy 1845 kJ/mol.", "Measured on SiO2 (α-tridymite): cohesive energy 6.3675 eV per atom (0 K).", "Measured on SiO2 (phase not stated): density 2.6 g/cm³ (298 K).", "Measured on SiO2 (amorphous, fused quartz fiber): density 2.2 g/cm³.", "Measured on SiO2 (phase not stated): density 2.65 g/cm³ (crystalline).", "Measured on SiO2 (phase not stated): formation enthalpy -910.9 kJ/mol (298.15 K, solid).", "Measured on SiO2 (phase not stated): formation enthalpy -910.7 kJ/mol (298 K).", "Measured on SiO2 (P3121): formation enthalpy -910.9 kJ/mol (298 K, Kubaschewski thermochemical tables).", "Measured on SiO2 (P42/mnm): optical gap 8.75 eV (single crystal, 290 K, optical absorption threshold).", "Measured: volume 20.42 Å³/atom (diffraction).", "Measured: volume 20.74 Å³/atom (diffraction).", "Measured: volume 19.57 Å³/atom (30 K, diffraction)."], "notes_on_the_results": {"notes": ["Through its 4 O, each Si shares corners with 4 Si (Si–O–Si 143 to 158°).", "The crystal lies 17 meV per atom above another structure of this formula, a measured one (COD 9005017) in space group P3_221. That structure has a formation energy of −3.021 eV per atom and 12.6 Å³ per atom, and is listed with 9 atoms in its primitive cell. On its own mesh of k-points, that structure's gap is 6.6 eV in r²SCAN.", "No moments survive from a start with parallel spins.", "The band gap is indirect, from a point near k = (0.52, 0, 0.39) to Γ. The least direct gap lies at Γ. Here k is in the reciprocal axes of the conventional cell."]}, "run_times": {"relaxation_and_ground_state": ["The learned potential PET-MAD, first guess at the structure, which DFT may not use (36 atoms): 15 s on 4 vCPUs (AMD EPYC).", "r²SCAN single point, 2 runs (36 atoms): 14 s (12 k-points, spin-polarised) and 14 s (75 k-points) on 16 vCPUs (AMD EPYC).", "r²SCAN relaxation (36 atoms, 12 k-points, 6 steps): 12 s on 16 vCPUs (AMD EPYC).", "r²SCAN single point with band energies, 2 runs (36 atoms, 12 k-points): 18 s (bands at 31 k-points) and 24 s (bands at 61 k-points) on 16 vCPUs (AMD EPYC).", "Together these used 23 vCPU-minutes."]}}